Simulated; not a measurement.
{"material": "amorphous Al₁₄Ta₉Te₇₇ oxide", "family": "optical oxide films and glasses", "design": {"base": "Te", "second": "Ta", "second_percent": 9, "third": "Al", "third_percent": 14, "fourth": null, "fourth_percent": 0}, "nominal_atomic_percent": {"Al": 4.71, "O": 66.39, "Ta": 3.03, "Te": 25.88}, "method": "The learned potential PET-MAD-S 1.6 cooled 6 melts of about 100 atoms (starting temperature 2800 to 3200 K) at 61 to 69 K/ps, with its pressure corrected to DFT's, to 45% of their starting temperature, and then to 300 K in a few ps. r²SCAN+rVV10 then relaxed each glass's atoms and volume at 0 K. Springs kept the hot anions from pairing. So fast a quench leaves more disorder than a real glass has, and the composition may really crystallise or unmix. VASP then calculated the cells in r²SCAN+rVV10 at one k-point, without spin. A cell counts as relaxed if no force is over 0.15 eV/Å. A learned potential proposes how the ions follow a strain or a field, and directions in which it slides are pinned. That can leave one cell's modulus a fifth too high. The moduli are Voigt's averages, an upper bound. Neighbours are counted within 1.32 times the cation's usual distance to its three nearest anions, and their means are over the cations. The mean bond length averages each kind of bond's median. The formation energy is from the elements' crystals and molecules, whose runs had their own cutoff and k-meshes, with no correction. The electrons' responses are plain r²SCAN's. The spectrum is of independent electrons on a finer mesh, with the empty bands raised by HSE06's shift. Tauc's line is fitted where α is 30,000 to 200,000 per cm, and no gap is given where it ends well below the cells' lowest transitions. The index is at 633 nm, from ε∞ in a finite field, with that spectrum's dispersion.", "check_against_measurements": {"summary": "Against measurements on dense films and bulk glasses of oxides and oxynitrides, this method's mean error, and its root-mean-square error in a change, were: density 1% low and 5% (45 cases); Young's modulus 18% low and 21% (29 cases); index 1% high and 3% (34 cases); dielectric constant κ 3% low and 37% (76 cases); Tauc gap 13% low and 23% (31 cases, and 1 with no value). Over amorphous materials of all sorts, they were 1% high and 2% for 50 bond lengths, and 1% high and 13% for 53 coordination numbers. No formation energy or thermal conductivity was compared.", "properties": {"density": {"bar": "met", "least_change_taken_as_resolved": "12%"}, "Young's modulus": {"bar": "missed, with an error in a change of 21% (23% among films), against a bar of 11% and 64% for predicting no change", "least_change_taken_as_resolved": "26%"}, "refractive index": {"bar": "missed, with an error in a change of 4.1% among films, against a bar of 3.5% and 19% for predicting no change", "least_change_taken_as_resolved": "7%"}, "dielectric constant κ": {"bar": "missed, with an error in a change of 37% (45% among films), against a bar of 15% and 90% for predicting no change", "least_change_taken_as_resolved": "57%"}, "Tauc gap": {"bar": "missed, with an error in a change of 23%, against a bar of 9% and 39% for predicting no change", "least_change_taken_as_resolved": "26%"}, "mean bond length": {"bar": "missed, with an error in a change of 2.7% among films, against a bar of 2% and 22% for predicting no change", "least_change_taken_as_resolved": "4%"}, "mean coordination number": {"bar": "missed, with an error in a change of 13% (15% among films), against a bar of 10% and 69% for predicting no change", "least_change_taken_as_resolved": "17%"}}}, "density_g_per_cm3": {"mean": 5.43, "standard_error": 0.056, "cells": 6}, "youngs_modulus_gpa": {"mean": 47.041, "standard_error": 3.316, "cells": 6}, "refractive_index": {"mean": 2.084, "standard_error": 0.012, "cells": 4}, "static_dielectric_constant": {"mean": 18.117, "standard_error": 1.108, "cells": 4}, "tauc_gap_ev": {"mean": 3.495, "standard_error": 0.101, "cells": 4}, "mean_coordination": {"mean": 4.213, "standard_error": 0.034, "cells": 6}, "mean_bond_length_angstrom": {"mean": 1.929, "standard_error": 0.003, "cells": 6}, "formation_energy_ev_per_atom": {"mean": -1.535, "standard_error": 0.015, "cells": 6}, "reuss_lower_bound_on_youngs_modulus_gpa": 38.098, "neighbours": {"Al": {"O": {"number": 4.643, "median_distance_angstrom": 1.798}}, "O": {"Al": {"number": 0.326, "median_distance_angstrom": 1.798}, "Ta": {"number": 0.278, "median_distance_angstrom": 2.0}, "Te": {"number": 1.529, "median_distance_angstrom": 1.944}}, "Ta": {"O": {"number": 6.167, "median_distance_angstrom": 2.0}}, "Te": {"O": {"number": 3.91, "median_distance_angstrom": 1.944}}}, "spectrum": {"note": "Near and below the gap it includes the defect states that so fast a quench leaves.", "photon_energy_ev": [2.5, 3.0, 3.5, 4.0, 4.5, 5.0, 5.5, 6.0, 6.5], "epsilon_2": [0.0, 0.0, 0.061, 0.414, 1.153, 2.366, 3.58, 4.536, 5.061]}, "notes_on_the_results": {"remarks": ["HSE06's highest filled and lowest empty levels at Γ, which may be a defect's, lie 3.58, 3.31, 3.53, 3.16 eV apart in the cells. It puts the six levels on each side of the gap 0.88 eV further apart, on average, than r²SCAN does.", "Tauc's line is fitted to the cells' mean r²SCAN spectrum of independent electrons, raised by that much, where α is 30,000 to 200,000 cm⁻¹. α first reaches 10,000 cm⁻¹ at 3.75 eV and 100,000 cm⁻¹ at 4.50 eV.", "The cells' own indices are 2.099, 2.052, 2.105, 2.082, and those cells' mean density is 5.393 g/cm³."]}, "run_times": ["melt and quench on the learned potential PET-MAD-S 1.6 (with VASP's single points, to correct its pressure), 6 runs (96 to 101 atoms): 7,585 to 8,100 s each on 4 vCPUs (AMD EPYC).", "r²SCAN+rVV10 relaxation in VASP, 6 runs (96 to 101 atoms): 400 to 1,027 s each on 16 vCPUs (AMD EPYC, Intel Xeon).", "r²SCAN response to a field in VASP, 4 runs (101 atoms): 1,446 to 1,807 s each on 16 vCPUs (AMD EPYC, Intel Xeon).", "r²SCAN+rVV10 force constants in VASP, 4 runs (101 atoms): 623 to 849 s each on 16 vCPUs (AMD EPYC, Intel Xeon).", "r²SCAN+rVV10 elastic constants in VASP, 6 runs (96 to 101 atoms): 852 to 4,901 s each on 16 vCPUs (AMD EPYC).", "HSE06 levels in VASP, 4 runs (101 atoms): 234 to 732 s each on 16 vCPUs (AMD EPYC).", "r²SCAN optical spectrum in VASP, 4 runs (101 atoms): 400 to 1,090 s each on 16 vCPUs (AMD EPYC, Intel Xeon)."]}